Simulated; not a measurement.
{"formula": "Nb2SiTe4", "space_group": "P-1", "property": "refractive index and optical absorption", "method": {"name": "r²SCAN+rVV10 by independent particles, moved to HSE06's gap, without excitons, local fields, phonons or spin–orbit coupling", "program": "dft", "known_error": "In our tests on 54 crystals with direct gaps over 1.2 eV, it missed the refractive index measured below the gap by 3% on average, while Abbe numbers were about a quarter too high, and absorption near the edge was often only half the measured."}, "notes": ["Local fields would lower the index and the absorption most for light polarised perpendicular to its layers. In our tests on four layered semiconductors, that index less the one within the layers was 0.2 to 0.6 too high, so a large birefringence may be half the real one, and a small one many times too small or of the wrong sign. If p, d or f levels of Te form a band edge, spin–orbit coupling mixes them, which can brighten a weak or forbidden transition, though not one that parity forbids, and can shrink the spread between polarisations.", "Coordinates of k are in the reciprocal axes of the conventional cell."], "caution": "The crystal's structure or ground state is in some doubt; see the notes after the results.", "structure": {"cell": {"a": 6.359, "b": 7.52, "c": 7.925, "alpha": 74.66, "beta": 89.99, "gamma": 82.35}, "sites": [["Nb", "2i", 0.1032, 1.0003, 0.3378], ["Nb", "2i", 0.3966, -0.0004, 0.838], ["Si", "1a", 0, 0, 0], ["Si", "1f", 0.5, 0, 0.5], ["Te", "2i", 0.1829, 0.2614, 0.543], ["Te", "2i", 0.2345, 0.2619, 0.0421], ["Te", "2i", 0.2653, 0.7382, 0.6733], ["Te", "2i", 0.3176, 0.7382, 0.1748]], "relaxed_in": "r²SCAN+rVV10", "starting_structure": "a calculated one from the Materials Project"}, "values": {"refractive_index_at_long_wavelengths": 4.09, "electronic_permittivity": 16.7, "refractive_index_at_589_nm": 4.34, "refractive_index_at_589_nm_by_polarisation": {"at 29° from b": 3.78, "at 17° from a": 4.66, "along c": 4.59}, "birefringence_at_long_wavelengths": 1.081, "birefringence_at_589_nm": 0.879, "abbe_number": null, "onset_of_direct_absorption_at_1_per_μm_eV": 0.65, "onset_above_band_gap_eV": 0.28, "onset_of_direct_absorption_at_10_per_μm_eV": 1.21, "direct_absorption_at_589_nm_per_μm": 28, "efficiency_of_an_ideal_solar_cell_0.5_μm_thick_by_direct_absorption_percent": 7.3}, "ground_state": {"method": "r²SCAN+rVV10", "program": "dft", "energy_above_hull_meV_per_atom": 0, "magnetic_order": "none"}, "notes_on_the_results": {"notes": ["Every transition is moved up by 0.18 eV, which makes the least direct gap 0.63 eV, as in HSE06. The band gap in HSE06 is 0.37 eV, and without phonons nothing is absorbed between the two.", "The transition across r²SCAN+rVV10's least direct gap, at the zone-boundary point k = (0, 0.5, 0), is weak: its Kane energy 2|p|²/m is 0.72 eV, as a mean over polarisations. The first transition at that point whose mean Kane energy is 1 eV or more lies 0.78 eV higher.", "Some polarisation reaches 1 per μm at 0.63 eV, and at 0.74 eV all of them do, a spread of 0.11 eV. The first polarisation lies along c and the last at 27° from b, 88° apart.", "Up to 8 eV, the mean ε₂, smoothed by 0.1 eV, has peaks of 5.9 at 0.9 eV, 6.9 at 1.3 eV and 16 at 3.9 eV.", "Light of 589 nm lies above the direct gap, so the index there is the real part of a complex one, which we haven't tested and which can change fast with the wavelength. The mean index doesn't rise from 656 nm to 486, where it is 4.50 and 4.02, so it has no Abbe number.", "Sunlight (AM1.5G) offers 67.3 mA/cm² above the band gap of 0.37 eV, of which a film 500 nm thick on a mirror, with no reflection at its front, absorbs 60.8 by direct transitions. With only the radiative loss of a perfect absorber with that gap, a film's efficiency would be 7.3%.", "The onsets share the error of HSE06's gap. In our tests on 27 semiconductors to which it gave under 1 eV, HSE06 missed the measured gap by 0.2 eV on average.", "The remaining notes are on the crystal's structure and ground state.", "In r²SCAN+rVV10, a gap as narrow as this crystal's is often half the real one, or less."]}, "run_times": {"this_property": ["HSE06 single point with band energies, 2 runs (14 atoms, 48 k-points): 31 s (bands at 4 k-points) and 31 s (bands at 7 k-points) on 32 vCPUs (AMD EPYC).", "HSE06 single point (14 atoms, 48 k-points): 24 s on 32 vCPUs (AMD EPYC).", "r²SCAN+rVV10 single point with independent-particle optics (14 atoms, 96 k-points, 48-point k-mesh for the optics, 180 bands, k·p interpolation between the k-points): 49 s on 16 vCPUs (AMD EPYC).", "r²SCAN+rVV10 single point with independent-particle optics (14 atoms, 96 k-points, 1 k-point for the optics, 38 empty bands): 31 s on 16 vCPUs (AMD EPYC).", "Together these used 67 vCPU-minutes."]}}